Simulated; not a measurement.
{"formula": "CrP4", "space_group": "C2/c", "property": "pair of antisites", "of": {"defect": "Cr and P on each other's sites", "charge": 0}, "method": {"name": "r²SCAN supercell, relaxed in a fixed cell", "program": "dft", "known_error": "It wasn't checked against measurement; in our tests larger cells changed it by up to 0.52 eV, and may change it by more where the two atoms aren't neighbours or leave their sites."}, "notes": ["Two nearby atoms of unlike elements, from among Cr and P, were exchanged in an antiferromagnetic supercell of 80 atoms that repeats every 10.4 Å, and all atoms were relaxed in the fixed cell.", "Only the neutral defect was calculated, though in a crystal with a gap a charged one may cost less.", "An element's sites are numbered in the order in which the structure lists them.", "The remaining notes are on the crystal's structure and ground state.", "r²SCAN can choose the wrong magnetic order, or give one to a crystal that really has none."], "caution": "The crystal's structure or ground state is in some doubt; see the notes after the results.", "structure": {"cell": {"a": 5.188, "b": 10.848, "c": 5.924, "beta": 111.21}, "sites": [["Cr", "4e", 0, 0.0699, 0.25], ["P", "8f", 0.2269, 0.2729, 0.8115], ["P", "8f", 0.2273, 0.4163, 0.319]], "relaxed_in": "r²SCAN", "starting_structure": "a calculated one from the Materials Project"}, "values": {"energy_to_exchange_two_nearby_atoms_eV": 2.79}, "ground_state": {"method": "r²SCAN", "program": "dft", "energy_above_hull_meV_per_atom": 0, "magnetic_order": "antiferromagnetic"}, "notes_on_the_results": {"notes": ["The cheapest pair is Cr–P1 (2.33 Å), whose exchange takes 2.79 eV.", "The mean distance to the atoms that were nearest to each site goes from 2.36 to 2.50 Å with P on Cr's site (1 Cr and 5 P, which end at 2.16 to 3.05 Å) and from 2.24 to 2.42 Å with Cr on P1's site (4 P, which end at 2.33 to 2.53 Å). Those atoms are each site's nearest before the swap, and needn't be so afterwards. The distances that shorten by 0.4 Å or more, to under 3.6 Å, are 1 Cr–P from 3.31 to 2.54 Å, 1 Cr–P from 3.37 to 2.69 Å, 1 Cr–P from 3.94 to 3.40 Å, 1 Cr–P from 4.02 to 3.57 Å, 1 P–P from 3.80 to 3.34 Å, 1 P–P from 4.05 to 3.35 Å and 2 more, which may include new bonds. In all, 1 P and 1 Cr move by 0.8 to 0.9 Å.", "The exchanged atoms' moments: Cr +2.7 μB, against +1.5 on its own site. Each is counted in a sphere whose size follows the atom's shortest bond, so part of a change can come from that. It has a net moment of 4.00 μB. The crystal's gap in r²SCAN is 0.15 eV, and the swap leaves no level deep in it, and no free electrons or holes.", "A learned potential (PET-OMat) finds the crystal itself ready to distort, which may be its own error, so DFT started from the undistorted crystal. Other minima weren't looked for, and one may be lower. Also relaxed: Cr–P2 (2.32 Å), 0.90 eV higher; Cr–P2 (2.44 Å), 1.33 eV higher. The relaxation kept any symmetry that the pair has, which may be all that stops its atoms from going back.", "The remaining notes are on the crystal's structure and ground state.", "Calculated moments can open a gap as narrow as this crystal's in one that is really a metal, as r²SCAN's do in TaSe₂, though a real gap may also be wider."]}, "run_times": {"this_property": ["The learned potential PET-OMat, relaxations of a supercell with an antisite pair (80 atoms, 3 defect positions): 40 s on 16 vCPUs (Intel Xeon).", "r²SCAN relaxation in a fixed cell, 4 runs (80 atoms, 12 k-points, spin-polarised): from 1.7 min (5 steps) to 5.0 min (17 steps) on 16 vCPUs (AMD EPYC), summing to 13 min.", "r²SCAN single point, 9 runs (spin-polarised): from 7 s (20 atoms, 48 k-points) to 2.9 min (80 atoms, 36 k-points) on 16 vCPUs (AMD EPYC), summing to 9.4 min.", "Together these used 6.3 vCPU-hours.", "Its runs, timed or not, include those on the perfect crystal."]}}